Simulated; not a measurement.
{"formula": "EuAu5Ga", "space_group": "I-4m2", "property": "Mössbauer parameters", "of": {"nucleus": "197Au"}, "method": {"name": "r²SCAN", "program": "dft", "known_error": "Those of linear gold(I) were 11 to 38% too small, and those of square-planar gold(III) up to 1.9 mm/s off, most of all where the measured one is near zero. These runs use the DFT code's usual PAW data, as the ground state did."}, "notes": ["The hyperfine field rests on the calculated magnetic order, leaves out its orbital and dipolar parts, which can be as large, and isn't given as a value. It has hardly been tested at this nucleus, and may be several times off.", "Spin–orbit coupling is left out, which can move the gradients at and beside Eu and Au. In our tests it moved some heavy elements' by next to nothing, and Bi's in Bi₂Se₃ by over half.", "The gradients are those of the magnetic state, whose order, uneven filling of the orbitals or slight distortion can give a site a gradient or an asymmetry that the structure's symmetry forbids.", "Where the asymmetry is near 1, the signs and Vzz's axis say little.", "The line was fitted to shifts from −1.47 to +2.45 mm/s, so one outside that range may be further off.", "The remaining notes are on the crystal's structure and ground state.", "r²SCAN puts Eu's filled 4f levels too high, which narrows the gap of a compound of divalent Eu or closes it, and its volume can be 5% too small.", "r²SCAN can choose the wrong magnetic order in a metal."], "caution": "The crystal's structure or ground state is in some doubt; see the notes after the results.", "values": {"sites": {"Au1": {"isomer_shift_mm_per_s": null, "quadrupole_splitting_mm_per_s": 0.55, "Vzz_1e21_V_per_m2": 5.2, "asymmetry": 0, "Vzz_axis": "along c (towards a neighbouring Ga)", "contact_hyperfine_field_T": null}, "Au2": {"isomer_shift_mm_per_s": null, "quadrupole_splitting_mm_per_s": 1.3, "Vzz_1e21_V_per_m2": 10.8, "asymmetry": 0.95, "Vzz_axis": "at right angles to c (towards a neighbouring Eu)", "contact_hyperfine_field_T": null}}}, "structure": {"cell": {"a": 7.176, "c": 5.302}, "sites": [["Eu", "2a", 0, 0, 0], ["Au", "2c", 0, 0.5, 0.25], ["Au", "8g", 0.3051, 0.3051, 0], ["Ga", "2d", 0, 0.5, 0.75]], "relaxed_in": "r²SCAN", "starting_structure": "a calculated one, made by putting other elements into a structure from the Materials Project or the Crystallography Open Database and relaxing it with the learned potential PET-OMat"}, "ground_state": {"method": "r²SCAN", "program": "dft", "energy_above_hull_meV_per_atom": 5, "magnetic_order": "ferromagnetic", "kind_of_order_is_decided_in_this_method": false}, "notes_on_the_results": {"notes": ["The parameters are for atoms at rest. Velocities are for the γ ray of 77.3 keV. The splitting has the sign of eQVzz, for the ground level's tabulated quadrupole moment Q of +547 mb (Stone, IAEA, INDC(NDS)-0833, 2021). A site's number counts its element's sites in the structure's order.", "At Au1 the isomer shift comes out as +0.24 mm/s.", "At Au1 the calculation gives a contact hyperfine field of −9.6 T, counted as positive along the crystal's net spin moment.", "At Au2 the isomer shift comes out as +2.51 mm/s.", "At Au2 the calculation gives a contact hyperfine field of −11.9 T, counted as positive along the crystal's net spin moment.", "By Löwdin's projections in the DFT code, Au1's d orbitals hold 9.69 electrons, and dxy + dx²−y² − (dxz + dyz)/2 − dz² is +0.08, with z along the axis of Vzz; Au2's d orbitals hold 9.69 electrons, and dxy + dx²−y² − (dxz + dyz)/2 − dz² is −0.01, with z along the axis of Vzz. These counts move charge from anions to cations, so they compare only between sites with like neighbours, and to about 0.03 electron. A positive imbalance makes Vzz more positive, but uneven p orbitals, which aren't counted, often outweigh it.", "The isomer shift is against a source in Pt, from the density at the nucleus by a straight line that is fitted to the measured shifts of 12 sites. It misses those by nearly a fifth of their range, so the shift isn't given as a value.", "The remaining notes are on the crystal's structure and ground state.", "The magnetic order is undecided, since the lowest states are too close to rank with confidence.", "Spin–orbit coupling takes the ground state's density of states at the Fermi level from 0.41 to 0.62 per eV per atom. So large a change may come from a sharp peak, and is then unreliable."]}, "run_times": {"this_property": ["r²SCAN single point with electric field gradients (7 atoms, 2,916 k-points, spin-polarised): 42 s on 16 vCPUs (AMD EPYC).", "r²SCAN single point with electric field gradients on a coarser k-mesh as a check (7 atoms, 1,372 k-points, spin-polarised): 7.0 min on 4 vCPUs (Intel Xeon).", "r²SCAN single point (7 atoms, 768 k-points, spin-polarised): 75 s on 4 vCPUs (AMD EPYC).", "Together these used 44 vCPU-minutes."]}}